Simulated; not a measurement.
{"formula": "TmCu3Mn4O12", "space_group": "Im-3", "property": "relaxed structure and formation energy", "method": {"name": "r²SCAN+U (U = 3 eV on Cu and 1.7 eV on Mn)", "program": "our DFT code", "known_error": "On oxides, oxysalts and halides of mono- and divalent Cu in our tests, each left out of the fit of its elements' energies, it missed measured formation enthalpies by 0.02 eV per atom on average. Its competing phases and elements may have used one too. Put on one zero, their energies agreed within 0.13 meV per atom in nine of ten, but about one magnetic run in fifty ended in another state."}, "notes": ["A learned potential took the relaxation's first steps, and DFT finished it. No distortion of lower symmetry was looked for, except any that an order of spins or orbitals brings, so the crystal may be unstable against one.", "The hull is built from a list of measured and predicted phases of these elements, in the same method. Most of those were relaxed by a learned potential and then loosely by DFT, which in a few left the potential's cell as it was.", "The energies of the metals with a U, and of O₂, F₂ and Cl₂, each have a shift that is fitted to measured formation enthalpies.", "The states at the Fermi level are averaged over about 0.1 eV.", "Our list of phases has no other structure of this formula, so none was compared.", "Tm is calculated as trivalent, with its 4f electrons held in the core, so their moment and levels are left out. Its PAW file is pslibrary's, regenerated with an added f projector that was set by agreement with VASP.", "Holding 4f in the core leaves false steps in formation energy from one lanthanide to the next. In our tests against measurement, and relative to La₂O₃, the sesquioxides in plain r²SCAN are bound too weakly by 0.4 eV for each Pr, 0.25 for Nd and 0.1 for Sm, and too strongly by up to 0.1 for Tb to Er and 0.2 for Tm. Gd's and Lu's, with 4f in the valence, are 0.15 and 0.2 too weak on that scale. The steps are smaller in alloys. The energy above the hull mostly cancels these steps. A frozen 4f shell overstates the lanthanides' contraction.", "r²SCAN+U can choose the wrong magnetic order, or give one to a crystal that really has none."], "caution": "Some of these results are doubtful; see the notes after them.", "structure": {"cell": {"a": 7.241}, "sites": [["Tm", "2a", 0, 0, 0], ["Cu", "6b", 0, 0.5, 0.5], ["Mn", "8c", 0.25, 0.25, 0.25], ["O", "24g", 0, 0.1772, 0.2959]], "relaxed_in": "r²SCAN+U (U = 3 eV on Cu and 1.7 eV on Mn)", "before_relaxation": {"source": "a calculated one from the Materials Project", "space_group": "Im-3", "cell": {"a": 7.394}, "sites": [["Tm", "2a", 0, 0, 0], ["Cu", "6b", 0, 0.5, 0.5], ["Mn", "8c", 0.25, 0.25, 0.25], ["O", "24g", 0, 0.1692, 0.3005]]}}, "values": {"formation_energy_eV_per_atom": -1.865, "energy_above_hull_meV_per_atom": 12, "band_gap_eV": 0.0, "states_at_fermi_level_per_eV_per_atom": 0.14, "unenhanced_sommerfeld_coefficient_mJ_per_K2_per_mol_of_atoms": 0.34, "density_g_per_cm3": 6.75, "volume_Å3_per_atom": 9.49, "magnetic_order_without_4f_moments": "ferrimagnetic", "kind_of_order_is_decided_in_this_method": true, "net_moment_without_4f_moments_μB_per_formula_unit": 10.0, "dimensions_of_bonding": 3, "is_polar": false, "nearest_neighbours_Å": {"Mn–O": 1.91, "Cu–O": 1.96, "Tm–O": 2.5}, "neighbours": {"Tm": "12 O at 2.50 Å [TmO₁₂ icosahedron]", "Cu": "8 O (4 at 1.96 and 4 at 2.77 Å) [CuO₄ square, angles 82 to 98°; 4 more O at 3.17 Å]", "Mn": "6 O at 1.91 Å [MnO₆ octahedron]", "O": "2 Mn at 1.91 Å, 2 Cu at 1.96 and 2.77 Å and 1 Tm at 2.50 Å"}, "shortest_distances_of_other_pairs_Å": {"Tm–Mn": 3.14, "Cu–Mn": 3.14, "Tm–Cu": 3.62, "Cu–Cu": 3.62, "Mn–Mn": 3.62}, "lowest_mixture_of_other_formulas": [{"formula": "TmMn2O5", "space_group": "Pbam", "share_of_atoms": 0.4, "formation_energy_eV_per_atom": -2.705, "structure_is_from": "the Materials Project"}, {"formula": "CuO", "space_group": "C2/c", "share_of_atoms": 0.3, "formation_energy_eV_per_atom": -0.813, "structure_is_from": "the Materials Project"}, {"formula": "MnO2", "space_group": "P4_2/mnm", "share_of_atoms": 0.3, "formation_energy_eV_per_atom": -1.836, "structure_is_from": "the Materials Project"}], "energy_above_that_mixture_meV_per_atom": 12}, "notes_on_the_results": {"notes": ["Through its 12 O, Tm shares faces with 8 Mn, edges with 6 Cu, and corners with 12 Cu. Through its 8 O, Cu shares edges with 2 Tm, 4 Cu and 8 Mn, and corners with 4 Tm. Through its 6 O, Mn shares faces with 2 Tm, edges with 6 Cu, and corners with 6 Mn (Mn–O–Mn 142°).", "The formation energy is relative to hcp Tm (taken without spin, though weak 5d moments would lower that metal by about 25 meV per atom in r²SCAN with 4f frozen), Cu's fitted energy, Mn's fitted energy and O₂'s fitted energy.", "The relaxed crystal is itself among the listed phases, one from the Materials Project, and the Materials Project or the COD lists a sample in its space group.", "Occupations of the d shells' natural orbitals, out of 1 for each spin, with U = 3 eV on Cu and 1.7 eV on Mn: Cu, majority 1.00 × 3, 0.99, 0.98 and minority 1.00, 0.99 × 2, 0.98, 0.38; Mn, majority 0.99 × 3, 0.56 × 2 and minority 0.27 × 2, 0.13, 0.11 × 2.", "The electrons with a U may settle in several states, and this is the lowest that a search found in this cell.", "Its Fermi level lies about 0.6 eV above a gap of about 0.4 eV, with 1 electron between them for every 20 atoms.", "The crystal comes out as a metal with its U, which suits insulators: a U favours moments, and an order of charges or orbitals that would open a gap can be missed."]}, "run_times": {"relaxation_and_ground_state": ["The learned potential PET-OMat, first guess at the structure, which DFT may not use (20 atoms): 6 s on 4 vCPUs (AMD EPYC).", "Our DFT code, r²SCAN+U single point, 15 runs (20 atoms): from 9 s (3×3×3 k-mesh, spin-polarised, light settings) to 32 s (4×4×4 k-mesh, spin-polarised) on 4 vCPUs (AMD EPYC), summing to 4.7 min.", "Our DFT code, r²SCAN+U single point, 14 runs (spin-polarised): from 13 s (20 atoms, 6×6×6 k-mesh, light settings) to 76 s (40 atoms, 108 k-points, light settings) on 16 vCPUs (AMD EPYC), summing to 7.1 min.", "Our DFT code, r²SCAN+U search for the lowest filling of the orbitals, 2 runs (20 atoms, 3×3×3 k-mesh, spin-polarised, light settings): 10 to 25 s each on 4 vCPUs (AMD EPYC).", "Our DFT code, r²SCAN+U relaxation, 2 runs (20 atoms, 6×6×6 k-mesh, spin-polarised, 5 steps): 14 to 18 s each on 16 vCPUs (AMD EPYC).", "Our DFT code, r²SCAN+U single point with band energies, 3 runs (20 atoms, 8×8×8 k-mesh, spin-polarised): from 16 s (bands at 14 k-points) to 21 s (bands at 90 k-points) on 16 vCPUs (AMD EPYC), summing to 53 s.", "Together these used 2.6 vCPU-hours."]}}